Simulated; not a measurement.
{"formula": "Cs2CdGe3S8", "space_group": "P2_12_12_1", "property": "the gap and the moments in a hybrid functional", "method": {"name": "a hybrid functional, starting from the crystal as relaxed in r²SCAN+rVV10", "program": "dft", "settings": {"hybrid": "r2SCANh"}, "run_in": "r²SCANh", "as_run": ["The DFT code calculated the crystal as relaxed in r²SCAN+rVV10, with no atom moved, in r²SCANh, which has 10% exact exchange at every range, with the rest of exchange and correlation from r²SCAN."], "in_general": "Bands and any moments are made self-consistent in the hybrid from the ground state's magnetic order, with atoms held and without spin–orbit coupling. The less a crystal screens, the more exact exchange it needs. In our tests against 125 nonmagnetic solids' measured gaps, HSE06 was mostly nearer where PBE0 gave under 5 eV, which averaged 0.5 too wide. PBE0 was nearer above. Beyond 6.5 eV both fell short. The DFT code gives the levels and the moments, and our own scripts find the band edges among them."}, "notes": ["The DFT code calculated the crystal as relaxed in r²SCAN+rVV10, with no atom moved, in r²SCANh, which has 10% exact exchange at every range, with the rest of exchange and correlation from r²SCAN."], "structure": {"cell": {"a": 7.422, "b": 12.317, "c": 17.122}, "sites": [["Cs", "4a", 0.2314, 0.1901, 0.3485], ["Cs", "4a", 0.2466, 0.1273, 0.9469], ["Cd", "4a", 0.026, 1, 0.6527], ["Ge", "4a", 0.0258, 0.5291, 0.3455], ["Ge", "4a", 0.2339, 0.5503, 0.6762], ["Ge", "4a", 0.2398, 0.5582, 0.017], ["S", "4a", 0.0025, 0.1216, 0.7713], ["S", "4a", 0.0056, 0.4186, 0.2383], ["S", "4a", 0.0088, 0.1201, 0.5319], ["S", "4a", 0.0095, 0.4094, 0.4477], ["S", "4a", 0.2137, 0.1309, 0.1506], ["S", "4a", 0.2153, 0.3744, 0.6377], ["S", "4a", 0.2317, 0.382, 0.0539], ["S", "4a", 0.2369, 0.3696, 0.8428]], "relaxed_in": "r²SCAN+rVV10", "starting_structure": "a measured one from the Crystallography Open Database"}, "values": {"band_gap_by_r²SCANh_in_eV": 3.36}, "notes_on_the_results": {"notes": ["Band gap (r²SCANh): 3.36 eV, direct, at a point near k = (0, 0.22, 0). r²SCAN+rVV10's own gap is 2.69 eV, and direct. Here k is in the reciprocal axes of the conventional cell."]}, "run_times": {"this_calculation": ["r²SCANh single point with band energies (56 atoms, 4 k-points, bands at 8 k-points): 4.6 min on 32 vCPUs (AMD EPYC)."]}}